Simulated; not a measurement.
{"formula": "ScMnAu4", "space_group": "P4/mmm", "property": "magnetic moments under pressure", "method": {"name": "r²SCAN, from cells of slightly less and more volume with the shape and atoms relaxed, at 0 K", "program": "dft", "known_error": "In our tests of r²SCAN on three strongly magnetic metals, the net moment's fall with pressure was within 12% of the measured one in two of them, but three times too small in YFe₂, and in 29 crystals whose d ln m/d ln V was 1 or more, another meta-GGA found no magnetic order in half, and typically differed by a factor of two in the rest."}, "notes": ["The values leave out spin–orbit coupling.", "The remaining notes are on the crystal's structure and ground state.", "r²SCAN can give a metal moments that are too large, or that the real one lacks, and can choose the wrong order."], "structure": {"cell": {"a": 3.497, "c": 8.646}, "sites": [["Sc", "1a", 0, 0, 0], ["Mn", "1d", 0.5, 0.5, 0.5], ["Au", "2g", 0, 0, 0.3403], ["Au", "2h", 0.5, 0.5, 0.1681]], "relaxed_in": "r²SCAN", "starting_structure": "a calculated one from the Open Quantum Materials Database"}, "values": {"log_moment_slope_with_log_volume": 0.3, "hydrostatic_bulk_modulus_GPa": 127}, "ground_state": {"method": "r²SCAN", "program": "dft", "energy_above_hull_meV_per_atom": 18, "magnetic_order": "antiferromagnetic"}, "notes_on_the_results": {"notes": ["With 2% less and more volume (steps of 0.02 in ln V), and the shape and atoms relaxed, in the same magnetic order, the pressure changes by +2.68 and −2.41 GPa, which is a bulk modulus of 127 GPa. Each 1% of volume changes a by 0.39% and c by 0.21%.", "The integral of the spin density's size, which is 0.81 μB per atom, changes by −0.62% when squeezed and by +0.58% when stretched, so d ln m/d ln V is 0.30."]}, "run_times": {"this_property": ["r²SCAN relaxation in a fixed cell, 7 runs (12 atoms, 392 k-points, spin-polarised): from 19 s (1 step) to 41 s (3 steps) on 16 vCPUs (AMD EPYC), summing to 3.4 min."]}}